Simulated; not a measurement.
{"property": "binding of a point defect to a dislocation", "host": "SiC", "host_structure": "4H", "dislocation": "threading edge (a-type) dislocation", "burgers_vector": "1/3⟨11-20⟩, 3.08 Å long", "line": "[0001]", "glide_plane": "{1-100}", "form": "a bonding from a further search", "defect": "S in place of C", "series": ["Substitutes for C, and its vacancy, at the threading edge (a-type) dislocation in 4H-SiC, by defect", "S in place of C at the dislocations of 4H-SiC, by dislocation"], "definition": "The defect's energy in the perfect crystal less that at its best place found at the core, each over the same cell without it, so that a positive value means attraction. The defect is defined by the atoms added and removed, and may take any shape. The main value has the Fermi level at the middle of each method's own gap, and on each side the charge that HSE06 makes stable there, among those found. The cores' own bands keep their filling.", "cell": "A periodic cell of 480 atoms, 10.1 Å long along the line, has two straight dislocations of opposite sign. Each lies 14 Å from the nearest other, and the cell was strained to cancel its mean stress, except along the line. One dislocation takes the defect.", "method": "Plane-wave PAW DFT in our DFT code, at 0 K, with no vibrations or spin–orbit coupling. Every run has a cutoff of 330 eV (the middle of its fade, and below the program's default for many elements) and Gaussian smearing of 0.01 eV. r²SCAN relaxed the structures, at its own lattice. The values in HSE06 and a dielectric-dependent r²SCAN hybrid (15.1% exact exchange, which is 1/ε∞ in r²SCAN) are single points on those. Each supercell's energy follows our DFT code's search for lower electronic states, magnetic ones included. The reference is a perfect supercell of 480 atoms with the same length along the line. Forces are under 0.02 eV/Å, at the k-point (¼, ¼, ¼). Charged cells have Kumagai and Oba's correction, with r²SCAN's static permittivity (a mean of 10.0), and the two cells are aligned by the potential at the atoms farthest from the cores. A charge counts only where our own test finds its carriers bound to the defect, and not spread through the cell or along a core. A carrier that only a hybrid's own relaxation would trap is missed.", "search": "At the core the learned potential PET-MAD made 75 relaxations, from unlike sites and from random leaps. At each charge of the main search another learned potential relaxed 55 starts. DFT relaxed 12 structures: the lowest of those and some sites picked for their strain or bonding, and at other charges its own lowest and some with a bond opened. The perfect crystal was searched likewise, with 10 in DFT.", "known_errors": "This kind of calculation missed its small check against measurements. In Si, r²SCAN binds neutral O 44% and neutral B 90% more strongly than measured, and neutral Au 53% more weakly, though measurements average over sites. A weaker check of sites, mostly against images of nitride alloys, passed with 9 of 10: in eight cases in GaN, AlN and diamond (four from one experiment) r²SCAN puts the solute on the observed side of the core, as its size alone would, and in GaN it picks the dislocation that gathers more Al, but not the one that gathers more Mg. Binding energies in other hosts, and the charge levels, are unchecked. In 15 repeats, a cell with 1.8 times the atoms changed r²SCAN's binding by 0.025 eV (3%) on average, and by up to 0.08 eV (20%) for a charged dopant in GaAs. In 5, a longer line changed it by 0.016 eV (1%) on average. In 29 random cases, two searches from different seeds, one twice as wide and neither with exchanges of atoms, gave main values within 0.05 eV in 25. For a vacancy and an interstitial in SiC they differed by 0.6 and 0.7 eV (19 and 66%). In 6 cases the energy at some charge differed by over 0.1 eV, so the other charges and the levels are less sure. On 67 bindings in 14 semiconductors, r²SCAN in VASP differed by 0.024 eV (2%) on average, and at most by 0.18 eV (43%), for Cu in InP. That leaves out five in which VASP ended in another spin state, and those in which it gave no value. In 58 tests of r²SCAN, PBEsol and RPBE on small cells, these settings gave forces within 0.5% of those at 600 eV with the default cores.", "doubts": ["Some of these results are doubtful; see the notes after them."], "charge": {"at_the_core": 0, "in_the_perfect_crystal": 2}, "binding_energy_eV": {"r²SCAN": 4.49, "HSE06": 4.24, "dielectric-dependent r²SCAN hybrid": 4.38}, "agreement": "All find attraction. They span 0.25 eV, or 6% of their mean size.", "by_charge": {"+2": {"r²SCAN at the core": "3 Si at 2.19–2.51 Å, 0.0 μB", "r²SCAN in the perfect crystal": "4 Si at 2.19 Å, 0.0 μB", "binding_eV": {"r²SCAN": 3.27, "HSE06": 3.26}}, "+1": {"r²SCAN at the core": "3 Si + 1 C at 2.21–2.74 Å, 1.0 μB", "r²SCAN in the perfect crystal": "4 Si at 2.17–2.36 Å, 1.0 μB", "binding_eV": {"r²SCAN": 4.93, "HSE06": 4.97}}, "0": {"r²SCAN at the core": "3 Si + 1 C at 2.20–2.73 Å, 0.0 μB", "r²SCAN in the perfect crystal": "4 Si at 2.16–2.50 Å, 0.0 μB", "binding_eV": {"r²SCAN": 6.37, "HSE06": 6.47}}, "−1": {"r²SCAN at the core": "not calculated", "r²SCAN in the perfect crystal": "4 Si at 2.17–2.51 Å, 1.0 μB, and metastable, as freeing carriers to a band gains 0.23 eV"}, "−2": {"r²SCAN at the core": "changes the other dislocation's bonds, probably by passing carriers to it", "r²SCAN in the perfect crystal": "not calculated"}}, "charge_levels": {"about": "Transitions between the charges that count, in eV above the perfect crystal's valence edge, so with no shallow, hydrogen-like ones. HSE06 has only the charges that r²SCAN makes stable, or nearly so, in or near its gap, at the core or in the crystal. The core's are given only within the window in which the clean core stays neutral, as judged by the clean array's bands and by opening or forming a bond to trap two carriers, with like trials of one. Here it's narrowed by a deeper trap, which separate runs found by relaxing a guest's charged form without the guest.", "r²SCAN": {"crystal's_gap": 2.61, "in_the_perfect_crystal": {"+2/+1": 2.1, "+1/0": 2.39}, "window": [0.69, 1.22], "at_the_core": {"+1/0": 0.95}, "binding_eV_with_the_Fermi_level_at_the_window's_ends": [3.52, 4.32]}, "HSE06": {"crystal's_gap": 3.14, "in_the_perfect_crystal": {"+2/+1": 2.58, "+1/0": 2.79}, "window": [0.97, 1.71], "at_the_core": {"+1/0": 1.28}, "binding_eV_with_the_Fermi_level_at_the_window's_ends": [3.35, 4.52]}}, "by_place": {"about": "r²SCAN's binding at each unlike place that it relaxed, with the charge 0 there and in the perfect crystal. It leaves out 1 where the defect didn't hold that charge or the other dislocation changed, which may be lower. The crystal has hexagonal and cubic sites, and the reference is the lower, so a place of the other sort includes their difference.", "columns": ["x from the core's middle (Å)", "y", "the clean site's volume (% over the crystal's)", "nearest atoms", "binding (eV)"], "rows": [[0.7, -0.8, 35.0, "3 Si + 1 C at 2.20–2.73 Å", 6.37], [0.2, 1.5, 17.8, "3 Si at 2.09–2.24 Å", 5.18], [-1.7, 0.0, 29.2, "3 Si at 2.11–2.22 Å", 5.16], [-0.4, 1.0, -4.9, "1 C + 2 Si at 1.79–2.19 Å", 3.55], [0.4, 3.8, -10.8, "4 Si at 2.07–2.17 Å", 1.79]]}, "structures_in_r²SCAN": {"about": "Of the main states. Atoms are given in Å from the guest, with z along the line, and at the core y normal to {1-100}. The crystal's nearest neighbours are 1.89 Å apart. A Löwdin charge depends on its basis, and suits only a comparison of the two places.", "clean_core": {"period_ang": 10.08, "in_10.08_ang_of_line": {"rings_of_3_4_5_or_7_atoms": {"4": 1, "5": 2, "7": 2}, "atoms_without_their_four_usual_neighbours": {"C bonded to 1 C and 3 Si": 2, "C bonded to 3 Si": 3, "Si bonded to 3 C": 3, "Si bonded to 3 C and 1 Si": 2}}, "shortest_and_longest_bonds_ang": {"Si–C": [1.74, 2.07], "Si–Si": [2.21, 2.21], "C–C": [1.63, 1.63]}, "least_and_greatest_bond_angle_deg": [81, 135]}, "at_the_core": {"ang_from_the_core's_middle": 1.0, "side": "away from the extra half-plane (stretched)", "clean_site's_Voronoi_volume_percent_over_the_crystal's": 35.0, "clean_site's_neighbours": {"Si": 3}, "electron's_potential_energy_at_the_clean_site_over_the_far_atoms'_eV": 0.42, "nearest_atoms": "3 Si + 1 C at 2.20–2.73 Å", "ang_off_its_site": 0.55, "host_atoms_that_moved_over_0.3_bonds": 0, "Lowdin_charge_e": -0.08, "moment_added_to_the_cell_muB": 0.0, "atoms": ["S 0.00 0.00 0.00", "Si -0.16 -2.12 0.55", "Si 0.17 0.18 -2.20", "Si 2.17 0.81 0.54", "C -0.37 2.70 -0.19", "Si -2.79 0.93 0.49", "C -0.21 -1.89 2.42", "C 2.06 0.69 2.37", "C -0.15 -1.81 -2.66", "C 1.45 -2.92 -0.11", "Si -0.36 2.58 -1.99", "C -1.82 -2.86 -0.11"]}, "in_the_perfect_crystal": {"nearest_atoms": "4 Si at 2.19 Å", "ang_off_its_site": 0.0, "host_atoms_that_moved_over_0.3_bonds": 0, "Lowdin_charge_e": 0.0, "moment_added_to_the_cell_muB": 0.0, "charge_correction_eV": 0.32, "atoms": ["S 0.00 0.00 0.00", "Si 1.79 -1.03 0.72", "Si -1.79 -1.03 0.72", "Si 0.00 2.06 0.72", "Si 0.00 0.00 -2.19", "C 1.56 -0.90 2.54", "C -1.56 -0.90 2.54", "C 0.00 1.80 2.54", "C -3.12 0.00 0.00", "C -1.56 -2.70 0.00", "C 1.56 -2.70 0.00", "C 3.12 0.00 0.00", "C -1.56 2.70 0.00", "C 1.56 2.70 0.00", "C 1.56 -0.90 -2.56", "C -1.56 -0.90 -2.56", "C 0.00 1.80 -2.56"]}}, "notes_on_the_results": {"doubts": ["In r²SCAN the clean cell would itself take up charge at that Fermi level, so the neutral line isn't the true reference there.", "The cell's two cores are bonded differently, and the defect's has more dangling bonds than the other, so a better rebuilt core would probably bind less."]}, "run_times": ["r²SCAN relaxation of the host alone in the dipole's cell, with a search for lower electronic states, in our DFT code (480 atoms): 604 s on 16 vCPUs (AMD EPYC).", "a search of a defect's sites and shapes, with the learned potential PET-MAD, 2 runs (480 atoms): 309 to 336 s each on 16 vCPUs (AMD EPYC, Intel Xeon).", "r²SCAN relaxation of the defect in the dipole's cell, with a search for lower electronic states, in our DFT code, 12 runs (480 atoms): 20 to 26 s each on one H100.", "relaxations with a learned potential, and not DFT, 9 runs (480 atoms): 3 to 15 s each on one shared H100.", "r²SCAN relaxation of the host after the guest has left, in the dipole's cell, with a search for lower electronic states, in our DFT code, 3 runs (480 atoms): 22 to 24 s each on one H100.", "HSE06 single point of the defect in the dipole's cell, with a search for lower electronic states, in our DFT code, 3 runs (480 atoms): 23 to 25 s each on one H100.", "HSE06 single point of the host alone in the dipole's cell, with a search for lower electronic states, in our DFT code (480 atoms): 24 s on one H200.", "r²SCAN relaxation of carriers that the clean core traps, in the dipole's cell, with a search for lower electronic states, in our DFT code, 13 runs (480 atoms): 650 to 3,974 s each on 16 vCPUs (AMD EPYC, Intel Xeon).", "HSE06 single point of carriers that the clean core traps, in the dipole's cell, with a search for lower electronic states, in our DFT code, 2 runs (480 atoms): 26 to 27 s each on one H200.", "HSE06 single point of carriers that the clean core traps, in the dipole's cell, with a search for lower electronic states, in our DFT code, 4 runs (480 atoms): 965 to 1,802 s each on 16 vCPUs (AMD EPYC, AMD EPYC 9755, Intel Xeon).", "r²SCAN relaxation of the host after the guest has left, in the dipole's cell, with a search for lower electronic states, in our DFT code (480 atoms): 831 s on 16 vCPUs (Intel Xeon).", "dielectric-dependent r²SCAN hybrid single point of the defect in the dipole's cell, with a search for lower electronic states, in our DFT code (480 atoms): 31 s on one H100.", "dielectric-dependent r²SCAN hybrid single point of the host alone in the dipole's cell, with a search for lower electronic states, in our DFT code (480 atoms): 31 s on one H200.", "r²SCAN relaxation of the host alone in the perfect supercell, with a search for lower electronic states, in our DFT code (480 atoms): 204 s on 16 vCPUs (AMD EPYC).", "r²SCAN relaxation of the defect in the perfect supercell, with a search for lower electronic states, in our DFT code, 10 runs (480 atoms): 16 to 29 s each on one H100.", "HSE06 single point of the defect in the perfect supercell, with a search for lower electronic states, in our DFT code, 4 runs (480 atoms): 24 to 25 s each on one H100.", "HSE06 single point of the host alone in the perfect supercell, with a search for lower electronic states, in our DFT code (480 atoms): 27 s on one H100.", "dielectric-dependent r²SCAN hybrid single point of the defect in the perfect supercell, with a search for lower electronic states, in our DFT code (480 atoms): 29 s on one H100.", "dielectric-dependent r²SCAN hybrid single point of the host alone in the perfect supercell, with a search for lower electronic states, in our DFT code (480 atoms): 33 s on one H100."]}